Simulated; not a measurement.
{"formula": "SnCl4·3H2O", "space_group": "P2_1/c", "property": "orbital make-up of the electronic states", "method": {"name": "r²SCAN+rVV10, with Löwdin's projections of the states", "program": "our DFT code", "known_error": "In our tests on 61 crystals, our DFT code and VASP agreed within 0.05 eV on a centre and 1 point on a share nine times in ten, but another choice of orbitals often changes a share by 10 to 60% of itself, and typically moves a centre by 0.1 eV, or by 0.3 for an early metal's d and 0.7 for a metal's p."}, "notes": ["Our DFT code projects the states on free atoms' orbitals, made orthogonal by Löwdin's method, and our own script averages over energy, so counts and shares are approximate.", "A shell's centre is the mean energy of the middle 80% of its filled states, over all its element's atoms, and its marks are the means around their 10% and 90% points. Its count includes its share of the bonds, so a formally empty shell has one too.", "What a shell has below the lowest energy that is counted, as in the 2s bands of N, O and F, is left out, so its count can be short.", "Energies are from the valence-band top, and states are counted down to −12 eV, or −17 for Sn 5s. A shell may have gaps between its marks, so its centre is a mean and needn't be a level. Weight in a distant band can pull a mark far out, and the centre too.", "The shares of the highest filled and the lowest empty state are means over any states that are degenerate with them. Those within 0.3 eV can differ, since a flatter band nearby can outweigh that state.", "The rest of the states lies in shells that aren't named, such as most elements' outer s, or in no orbital, as between the atoms.", "These states are calculated without spin–orbit coupling, which would split Sn 5p.", "The remaining notes are on the crystal's structure and ground state.", "In a crystal of molecules, the gap in r²SCAN+rVV10 was typically 35 to 45% narrower than by G₀W₀ in our tests."], "values": {"filled_shells": {"Sn 5s": {"electrons_per_atom": 0.9, "centre_eV": -7.67, "lower_mark_eV": -14.1, "upper_mark_eV": -4.3}, "Sn 5p": {"electrons_per_atom": 1.1, "centre_eV": -3.3, "lower_mark_eV": -5.3, "upper_mark_eV": -1.6}, "O 2p": {"electrons_per_atom": 5.0, "centre_eV": -4.27, "lower_mark_eV": -7.6, "upper_mark_eV": -1.3}, "H 1s": {"electrons_per_atom": 0.4, "centre_eV": -6.94, "lower_mark_eV": -7.8, "upper_mark_eV": -3.7}, "Cl 3p": {"electrons_per_atom": 5.4, "centre_eV": -0.96, "lower_mark_eV": -3.1, "upper_mark_eV": -0.1}}, "shares_within_0.3_eV_of_the_valence_band_top_percent": {"Cl 3p": 97, "O 2p": 2, "the rest": 1}, "shares_within_0.3_eV_of_the_conduction_band_bottom_percent": {"Sn 5s": 45, "Cl 3p": 36, "O 2p": 5, "H 1s": 3, "the rest": 10}, "shares_of_the_highest_filled_state_percent": {"Cl 3p": 98, "O 2p": 1, "the rest": 1}, "shares_of_the_lowest_empty_state_percent": {"Sn 5s": 43, "Cl 3p": 33, "H 1s": 7, "O 2p": 5, "the rest": 12}}, "structure": {"cell": {"a": 6.247, "b": 10.924, "c": 11.774, "beta": 90.25}, "sites": [["Sn", "4e", 0.123, 0.2433, 0.3397], ["O", "4e", 0.0273, 0.6227, 0.7669], ["O", "4e", 0.0405, 0.6587, 0.5266], ["O", "4e", 0.3161, 0.7075, 0.9122], ["H", "4e", 0.0594, 0.1367, 0.0346], ["H", "4e", 0.055, 0.0523, 0.7066], ["H", "4e", 0.1397, 0.6461, 0.8232], ["H", "4e", 0.1582, 0.7062, 0.4894], ["H", "4e", 0.3986, 0.652, 0.9601], ["H", "4e", 0.4235, 0.7555, 0.8719], ["Cl", "4e", 0.2066, 0.6331, 0.1857], ["Cl", "4e", 0.2544, 0.0936, 0.4736], ["Cl", "4e", 0.2814, 0.1399, 0.1776], ["Cl", "4e", 0.4029, 0.1144, 0.865]], "relaxed_in": "r²SCAN+rVV10", "starting_structure": "a measured one from the Crystallography Open Database"}, "ground_state": {"method": "r²SCAN+rVV10", "program": "our DFT code", "energy_above_hull_meV_per_atom": 0, "magnetic_order": "none"}, "run_times": {"this_property": ["Our DFT code, r²SCAN+rVV10 single point with density of states (56 atoms, 36 k-points, 225-point k-mesh for the density of states): 85 s on 16 vCPUs (AMD EPYC)."]}}